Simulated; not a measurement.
{"formula": "FeAs4", "space_group": "C2/m", "property": "phonon spectrum", "method": {"name": "harmonic phonons by finite displacements in r²SCAN", "program": "The DFT code for the forces and phonopy 4.13 for the interpolation, with our own scripts for the force constants and sums", "known_error": "In our tests of r²SCAN on insulators without moments, the highest optical frequency at Γ, without any longitudinal shift, was typically 1.3% from the measured one (91 crystals) and the entropy at 298 K 1.2% (62), with nine in ten within about 6 and 4%, but one soft polar mode was 30% too low."}, "notes": ["The force constants are from frozen waves at 6 distinct wavevectors, on a superlattice that is at least 7 Å across.", "On a superlattice under 10 Å across the displacements may be off by 5% or more, since it has few of the long waves on which they rest.", "The sums over the modes are given whether or not the crystal survives to each temperature, and leave out anharmonicity and thermal expansion.", "An instability between the calculated wavevectors could be missed, as could a weak one to a uniform strain.", "The Debye temperature is that of a Debye spectrum with the same mean frequency, and can lie far from the usual one, which rests on the sound waves.", "The dispersion's lines are in the reciprocal axes of the conventional cell, and run from Γ up to the wave that doubles the primitive cell. A point with * is interpolated, which is least sure for the lowest branches, and can make a real mode imaginary. On a superlattice under 10 Å across, a low mode with * can be off by half or more, as one was in our test of HfVGe. Without the LO–TO splitting, its longitudinal modes may be too low at ζ = 0, and any interpolated point is less sure.", "Wavevectors q are in the reciprocal axes of the conventional cell.", "The remaining notes are on the crystal's structure and ground state.", "r²SCAN puts the magnetic metals Cr, Fe and Co too low in energy beside many of their compounds, so one that has been made can seem unstable, most of all where that element is among its competing phases."], "caution": "Some of these results are doubtful; see the notes after them.", "structure": {"cell": {"a": 10.292, "b": 3.753, "c": 4.955, "beta": 108.92}, "sites": [["Fe", "2a", 0, 0, 0], ["As", "4i", 0.2209, 0, 0.323], ["As", "4i", 0.4419, 0, 0.2364]], "relaxed_in": "r²SCAN", "starting_structure": "a calculated one, made by putting other elements into a structure from the Materials Project or the Crystallography Open Database and relaxing it with the learned potential PET-OMat"}, "values": {"has_imaginary_modes": false, "highest_frequency_cm-1": 346, "optical_frequencies_at_gamma_cm-1": [123, 165, 165, 198, 229, 243, 247, 263, 265, 289, 298, 300], "frequencies_at_zone_boundary_cm-1": {"q = (1, 0, 1/2)": [79, 100, 122, 133, 150, 179, 205, 207, 223, 225, 250, 299, 299, 302, 317], "q = (0, 0, 1/2)": [89, 93, 110, 118, 152, 176, 176, 203, 233, 257, 267, 271, 276, 309, 337], "q = (1, 0, 0)": [90, 100, 107, 120, 157, 193, 197, 210, 224, 230, 247, 278, 288, 310, 346], "q = (1/2, 1/2, 1/2)": [99, 119, 126, 170, 176, 182, 216, 230, 233, 234, 247, 259, 266, 297, 307], "q = (1/2, 1/2, 0)": [110, 132, 135, 155, 168, 197, 199, 218, 221, 236, 239, 271, 274, 298, 308]}, "dispersion_cm-1": {"(ζ, 0, 0)": {"ζ = 0": [0, 0, 0, 123, 165, 165, 198, 229, 243, 247, 263, 265, 289, 298, 300], "ζ = 1/4*": [28, 34, 55, 122, 161, 167, 198, 228, 236, 250, 262, 267, 281, 300, 313], "ζ = 1/2*": [54, 65, 104, 117, 152, 171, 196, 226, 230, 245, 257, 269, 283, 304, 330], "ζ = 3/4*": [76, 91, 108, 128, 150, 180, 194, 225, 225, 233, 250, 275, 287, 308, 342], "ζ = 1": [90, 100, 107, 120, 157, 193, 197, 210, 224, 230, 247, 278, 288, 310, 346]}, "(0, ζ, 0)": {"ζ = 0": [0, 0, 0, 123, 165, 165, 198, 229, 243, 247, 263, 265, 289, 298, 300], "ζ = 1/4*": [70, 71, 107, 152, 165, 166, 200, 230, 239, 250, 250, 259, 279, 295, 302], "ζ = 1/2*": [112, 132, 134, 145, 174, 193, 196, 221, 223, 243, 248, 264, 267, 302, 306], "ζ = 3/4*": [106, 117, 129, 145, 159, 198, 199, 218, 221, 227, 241, 268, 281, 311, 329], "ζ = 1": [90, 100, 107, 120, 157, 193, 197, 210, 224, 230, 247, 278, 288, 310, 346]}, "(0, 0, ζ)": {"ζ = 0": [0, 0, 0, 123, 165, 165, 198, 229, 243, 247, 263, 265, 289, 298, 300], "ζ = 1/8*": [30, 33, 51, 122, 150, 175, 196, 230, 236, 253, 262, 268, 286, 300, 307], "ζ = 1/4*": [57, 63, 97, 119, 135, 179, 188, 226, 231, 256, 263, 270, 281, 304, 320], "ζ = 3/8*": [79, 85, 114, 123, 135, 177, 180, 213, 233, 256, 266, 271, 278, 307, 332], "ζ = 1/2": [89, 93, 110, 118, 152, 176, 176, 203, 233, 257, 267, 271, 276, 309, 337]}}, "density_of_states": {"bin_width_cm-1": 20, "percent_of_modes": [0, 0, 1, 2, 5, 7, 8, 6, 8, 8, 6, 13, 9, 10, 5, 10, 2, 0]}, "mean_frequency_cm-1": 207, "mean_frequency_by_element_cm-1": {"Fe": 262, "As": 193}, "debye_temperature_of_the_mean_frequency_K": 397, "widest_gap_cm-1": 0, "zero_point_energy_meV_per_atom": 38.5, "vibrational_free_energy_meV_per_atom": {"50 K": 38, "100 K": 36, "200 K": 22, "298 K": -2, "600 K": -118, "1000 K": -330}, "vibrational_entropy_J_per_K_mol_atoms": {"50 K": 1.6, "100 K": 7.3, "200 K": 19.1, "298 K": 27.8, "600 K": 44.4, "1000 K": 57.0}, "isochoric_heat_capacity_J_per_K_mol_atoms": {"50 K": 4.2, "100 K": 12.8, "200 K": 20.5, "298 K": 22.8, "600 K": 24.4, "1000 K": 24.7}, "isochoric_specific_heat_at_298_K_J_per_g_K": 0.321, "mean_on_site_force_constant_N_per_m": {"Fe": 239, "As": 184}, "rms_displacement_along_one_axis_at_298_K_Å": {"Fe": 0.059, "As": 0.067}, "rms_displacement_along_one_axis_at_0_K_Å": {"Fe": 0.036, "As": 0.037}, "rms_displacement_by_axis_at_298_K_Å": {"Fe": {"a": 0.059, "b": 0.06, "c": 0.058}, "As": {"a": 0.064, "b": 0.069, "c": 0.068}}}, "ground_state": {"method": "r²SCAN", "program": "dft", "energy_above_hull_meV_per_atom": 12, "magnetic_order": "none"}, "notes_on_the_results": {"notes": ["With so small a gap the electrons are smeared by 0.15 eV, as a metal's are, which can put some of them across it.", "The band gap in r²SCAN is too small for Born charges, so the LO–TO splitting is left out near Γ, and the top of each band of modes may be too low. So may the highest frequency, and any gap between the bands may be too wide or not be real.", "The zone's boundary is listed only where a wave doubles the cell. The softest mode there has 89% of its kinetic energy on As and 11% on Fe, and moves the atoms mostly along b. As moves furthest.", "The spectrum has no gap wider than 6 cm⁻¹.", "The remaining notes are on the crystal's structure and ground state.", "In r²SCAN, a gap as narrow as this crystal's is often half the real one, or less."]}, "run_times": {"this_property": ["r²SCAN single point (5 atoms, 1,024 k-points): 29 s on 4 vCPUs (AMD EPYC).", "r²SCAN single point, 48 runs: from 12 s (5 atoms, 1,024 k-points) to 58 s (10 atoms, 512 k-points) on 16 vCPUs, summing to 27 min.", "phonopy, phonon spectrum and thermal properties from given force constants (5 atoms): 1 s on 4 vCPUs (AMD EPYC).", "phonopy, phonon density of states from given force constants (5 atoms): 2 s on 4 vCPUs (AMD EPYC).", "phonopy, phonon dispersion from given force constants (5 atoms): 2 s on 4 vCPUs (AMD EPYC).", "Together these used 7.1 vCPU-hours."]}}